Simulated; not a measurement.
{"formula": "Sr3GaN3", "space_group": "P6_3/m", "property": "lattice thermal conductivity", "of": {"temperature_K": 300}, "method": {"name": "the phonons' Boltzmann equation with three-phonon, four-phonon and isotope scattering, and wave-like tunnelling between branches, on forces from r²SCAN", "program": "The DFT code, phono3py 4.13 and FourPhonon 1.3, with our own scripts for the force constants", "known_error": "In our test of r²SCAN near 300 K on 44 crystals that are bonded in three dimensions, it lay typically 13% above single crystals' measured values and 50% above polycrystals', and one in ten was off by a factor of 2."}, "notes": ["The conductivity is a mean over directions, for the perfect lattice as it is at 0 K, whether or not that survives to this temperature.", "The force constants were fitted to the forces in 86 randomly displaced supercells, with Born charges found by perturbation theory with r²SCAN.", "The strongest bonds set the cubic forces' share, which says little of a loosely held atom.", "The carriers' medians are weighted by the heat that each mode carries, and that of the free path needn't be the product of the other two. These medians follow whichever modes still carry the heat, so more scattering can raise them.", "Branches are counted from the lowest at each wavevector.", "The phonons' mesh has 539 wavevectors, and a listed mode's share of the heat is that of all its equivalent wavevectors together. The modes nearest Γ also stand for the longer waves that the mesh misses, so their shares, and those of the lowest frequencies, depend on the mesh.", "Tunnelling between branches is in the conductivity, and is left out of the shares of the heat and of the medians.", "The grains' walls are taken to scatter every phonon. The values by axis within one grain have the bulk crystal's tunnelling.", "Wavevectors q are in the reciprocal axes of the conventional cell."], "values": {"conductivity_W_per_m_K": 5.2, "conductivity_by_axis_W_per_m_K": {"a": 4.5, "b": 4.5, "c": 6.8}, "isotopically_pure_conductivity_W_per_m_K": 5.3, "conductivity_in_100_nm_grains_W_per_m_K": 3.2, "conductivity_by_axis_within_one_100_nm_grain_W_per_m_K": {"a": 2.7, "b": 2.7, "c": 4.3}, "frequency_below_which_heat_is_carried_in_100_nm_grains_cm-1": {"50%": 69, "90%": 147}, "percent_of_heat_by_the_lowest_three_branches_in_100_nm_grains": 68, "lattice_thermal_diffusivity_mm2_per_s": 2.8, "isochoric_heat_capacity_MJ_per_m3_K": 1.85, "heat_carriers": {"median_free_path_nm": 48, "median_speed_km_per_s": 2.8, "median_lifetime_ps": 16, "percent_of_heat_capacity_that_carries_half_the_heat": 0.9}, "frequency_below_which_heat_is_carried_cm-1": {"50%": 55, "90%": 123}, "percent_of_heat_by_frequency_cm-1": {"0 to 20": 8, "20 to 40": 27, "40 to 60": 20, "60 to 80": 18, "80 to 100": 12, "100 to 120": 4, "120 to 140": 4, "140 to 160": 2, "160 to 180": 1, "over 180": 4}, "percent_of_heat_by_branch": {"1": 31, "2": 26, "3": 23, "4": 4, "5": 2, "6": 2, "7 to 42": 13}, "modes_that_carry_the_most_heat": [{"branch": 1, "at": "q = (1/7, 0, 0)", "equivalent_wavevectors": 6, "frequency_cm-1": 21, "speed_km_per_s": 2.9, "lifetime_ps": 160, "percent_of_heat": 8.9}, {"branch": 3, "at": "q = (1/7, 0, 1/11)", "equivalent_wavevectors": 12, "frequency_cm-1": 46, "speed_km_per_s": 4.9, "lifetime_ps": 23, "percent_of_heat": 5.8}, {"branch": 2, "at": "q = (0, 0, 1/11)", "equivalent_wavevectors": 2, "frequency_cm-1": 16, "speed_km_per_s": 2.9, "lifetime_ps": 270, "percent_of_heat": 3.8}, {"branch": 1, "at": "q = (0, 0, 1/11)", "equivalent_wavevectors": 2, "frequency_cm-1": 16, "speed_km_per_s": 2.9, "lifetime_ps": 270, "percent_of_heat": 3.8}, {"branch": 2, "at": "q = (1/7, 0, 0)", "equivalent_wavevectors": 6, "frequency_cm-1": 22, "speed_km_per_s": 2.9, "lifetime_ps": 51, "percent_of_heat": 2.9}, {"branch": 3, "at": "q = (1/7, 0, 2/11)", "equivalent_wavevectors": 12, "frequency_cm-1": 68, "speed_km_per_s": 4.7, "lifetime_ps": 13, "percent_of_heat": 2.5}, {"branch": 3, "at": "q = (1/7, 0, 0)", "equivalent_wavevectors": 6, "frequency_cm-1": 37, "speed_km_per_s": 4.8, "lifetime_ps": 16, "percent_of_heat": 2.4}, {"branch": 1, "at": "q = (1/7, 0, 1/11)", "equivalent_wavevectors": 12, "frequency_cm-1": 27, "speed_km_per_s": 2.8, "lifetime_ps": 24, "percent_of_heat": 2.1}], "heat_capacity_weighted_anharmonic_linewidth_percent_of_frequency": 2.2, "cubic_forces_at_classical_thermal_displacements_percent_of_harmonic": 18, "four_phonon_percent_of_heat_carrying_phonons_scattering": 5, "tunnelling_percent_of_conductivity": 4}, "structure": {"cell": {"a": 7.57, "c": 5.408}, "sites": [["Sr", "6h", 0.358, 0.0719, 0.25], ["Ga", "2c", "1/3", "2/3", 0.25], ["N", "6h", 0.0956, 0.693, 0.25]], "relaxed_in": "r²SCAN", "starting_structure": "a measured one from the Crystallography Open Database"}, "ground_state": {"method": "r²SCAN", "program": "dft", "energy_above_hull_meV_per_atom": 0, "magnetic_order": "none"}, "notes_on_the_results": {"notes": ["The conductivity would be 5% higher without four-phonon scattering, and unchanged in the relaxation-time approximation.", "Our own correction for the longest sound waves, which phono3py's mesh samples poorly, gives 13% of the conductivity.", "Tunnelling isn't calculated again for the mean values without four-phonon scattering, with one isotope of each element and in grains, but is held at 0.22 W/(m K).", "By the fitted force constants, the lowest optical mode at Γ is 104 cm⁻¹, moving the atoms mostly perpendicular to c, with 97% of its kinetic energy on Sr; and the lowest mode of the waves that double the cell, at M, is 56 cm⁻¹, moving the atoms mostly perpendicular to c, with 77% of its kinetic energy on Sr and 14% on Ga.", "A separate calculation of its harmonic spectrum, by frozen waves, found no imaginary mode at its own wavevectors.", "The remaining notes are on the crystal's structure and ground state.", "At its size, the gap in r²SCAN is typically 20 to 40% too narrow, by our tests, and can be under half the real one."]}, "run_times": {"this_property": ["Drawing of randomly displaced supercells: 2 s on 4 vCPUs (AMD EPYC).", "r²SCAN single point, 88 runs: from 8 s (70 atoms, 4 k-points) to 31 s (70 atoms, 12 k-points) on 16 vCPUs, summing to 23 min.", "r²SCAN single point, 2 runs (42 atoms, 2×2×2 k-mesh): 28 to 35 s each on 4 vCPUs (AMD EPYC).", "r²SCAN DFPT permittivity and Born charges with their ground state (14 atoms, 96 k-points, further k-points of its own for the field's response): 57 s on 4 vCPUs (AMD EPYC 9R45).", "phono3py and FourPhonon, phonon Boltzmann transport with three-phonon scattering and randomly sampled four-phonon processes, after a fit of force constants to given forces (14 atoms, 539 three-phonon q-points): 3.1 min on 16 vCPUs (AMD EPYC).", "Together these used 7.2 vCPU-hours."]}}